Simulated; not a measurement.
{"formula": "EuTiSbO6", "space_group": "P312", "property": "magnetic ordering temperature, exchange couplings and magnons", "method": {"name": "r²SCAN+U (U = 5.4 eV on Eu) linear response, with a classical Monte Carlo", "program": "The DFT code and UppASD 6.0.2", "known_error": "Our tests had too few crystals with such spins to give its error."}, "notes": ["These values belong to the calculated collinear order, which may well not be the real one, and another order would have others.", "The spins are turned slightly, with all the electrons free to relax, and the energy is mapped on E = −Σ J e·e over pairs of unit vectors, so a positive J favours parallel spins.", "The response is on a k-mesh of 192 points, with 102 empty bands and a smearing of 0.05 eV.", "The Curie–Weiss temperature is much rougher than an ordering temperature, and can have the wrong sign where couplings compete.", "With the same couplings, quantum spins S would have mean-field and Curie–Weiss temperatures (S + 1)/S times as large as these classical ones.", "The model leaves out the spins' dipolar energy, which matters where they order at a few kelvin.", "With a U the couplings and magnons may still be too strong. Classical spins order too low, which can hide that in the temperature.", "The values leave out spin–orbit coupling.", "The remaining notes are on the crystal's structure and ground state.", "r²SCAN puts Eu's filled 4f levels too high, which narrows the gap of a compound of divalent Eu or closes it, and its volume can be 5% too small. It also binds trivalent Eu too weakly, by about 0.6 eV for each Eu atom beyond its usual error, in our test against measurement.", "Beside the open 4f shell of trivalent Ce, Eu or Yb, the gap in r²SCAN usually opens at the 4f levels, and was 4 to 8 times too narrow in our tests on five oxides.", "r²SCAN can choose the wrong magnetic order, or give one to a crystal that really has none."], "caution": "Some of these results are doubtful; see the notes after them.", "values": {"curie_temperature_K": null}, "structure": {"cell": {"a": 5.194, "c": 4.974}, "sites": [["Eu", "1a", 0, 0, 0], ["Ti", "1d", "1/3", "2/3", 0.5], ["Sb", "1f", "2/3", "1/3", 0.5], ["O", "6l", 0.002, 0.3674, 0.2825]], "relaxed_in": "r²SCAN", "starting_structure": "a calculated one, made by putting other elements into a structure from the Materials Project or the Crystallography Open Database and relaxing it with the learned potential PET-OMat"}, "ground_state": {"method": "r²SCAN", "program": "dft", "energy_above_hull_meV_per_atom": 24, "magnetic_order": "ferromagnetic", "kind_of_order_is_decided_in_this_method": false}, "notes_on_the_results": {"notes": ["None of the figures below is given as a value, since its Eu has the moment of the trivalent ion, whose real orbital moment cancels its spin, so that the real crystal may lack the model's spins on Eu.", "In this calculation it is an insulator. Its spins are Eu 6.00 μB, with what they induce around them.", "The chief couplings in meV, each with the first atom's number of such neighbours: Eu–Eu 0.00 (2 at 4.97 Å), +0.01 (6 at 5.19 Å), −0.01 (12 at 7.19 Å).", "All of one atom's couplings add up to: Eu −0.03 meV. The model fades them out between 7 and 14 Å, and each sum is of the faded ones, though the chief couplings are given whole. Pairs that the crystal's symmetry relates have different couplings in this order, which no Heisenberg model on a rigid lattice would give. One cause may be that the order strains the cell, so that the pairs' lengths differ from those listed by up to 0.06 Å. The couplings are therefore averaged, and then add up to: Eu −0.03 meV.", "Cooled in UppASD, the model ends in another collinear order, 0.09 meV per spin below this order. In that state the Eu–Eu pairs at 4.97 Å that are parallel in this order have a mean cosine of −1.00, and the Eu–Eu pairs at 7.19 Å that are parallel in this order have a mean cosine of −1.00. That is for the averaged couplings. With those that were calculated, a small turn lowers this order's energy markedly, so a canted state or another order may lie lower.", "In a classical Monte Carlo (UppASD) the cooled state orders at 0.48 K, against 0.58 K in mean field. That state isn't the collinear order that was calculated. Couplings from small turns may not hold so far from the calculated order, so they suggest only that turning some spins would lower it. The Curie–Weiss temperature is −0.11 K for these classical spins.", "In our tests this response put near neighbours' couplings up to about 4 meV too far in favour of the order that it started from. With couplings as weak as these, that can decide whether the order is stable, and raise its temperature and its magnons' energies and speeds.", "The remaining notes are on the crystal's structure and ground state.", "Its Eu has a moment of about 6 μB, which marks it as trivalent, or nearly so. The real trivalent ion has no moment in its ground state, since its orbital moment, which is left out here, cancels its spin. r²SCAN also puts its one empty majority-spin 4f level at or just above the Fermi level, which closes any real gap or makes it far too narrow.", "The magnetic order is undecided, since the lowest states are too close to rank with confidence.", "A distortion to a lower symmetry strains the crystal by up to 0.8% and shifts atoms by up to 0.02 Å, which is averaged out in the structure that is given."]}, "run_times": {"this_property": ["r²SCAN+U single point (9 atoms, 128 k-points, spin-polarised, light settings): 27 s on 4 vCPUs (Intel Xeon).", "r²SCAN+U single point with exchange couplings (9 atoms, 192 k-points, spin-polarised): 5.5 min on 16 vCPUs (Intel Xeon).", "UppASD, classical Heisenberg Monte Carlo temperature scan with the model's ground state (1 spin and 47 couplings per cell, supercells of some thousands of spins): 32 s on 16 vCPUs (AMD EPYC).", "Together these used 99 vCPU-minutes."]}}